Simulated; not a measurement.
{"formula": "Li2Nd2Si3", "space_group": "Cmcm", "property": "surface energy and work function", "of": {"face": "(0 0 1)", "termination": "Li, with Si at 0.11 Å beneath it as cut"}, "method": {"name": "r²SCAN on a slab", "program": "our DFT code", "known_error": "In our r²SCAN tests, work functions were 0.2 eV too low on average and up to 0.7 (37 faces of 16 crystals), and five elements' mean surface energies within 21% of measurement; compounds' are untested."}, "notes": ["The surface stress is rough: in our test on one face of a metal, it went from 0.8 to 1.9 N/m with the mesh and the thickness.", "The cut breaks 14.7 Nd–Si (3.13 to 3.60 Å), 9.8 Li–Nd (3.11 Å), 9.8 Li–Si (2.60 to 2.71 Å) and 2.4 Si–Si (2.37 Å) bonds per nm², for the two new faces together.", "The slab is bare and stoichiometric. A learned potential (PET-OMat) chose its cut and starting positions, from which r²SCAN relaxed it. A reconstruction may have been missed, and no other thickness was tried.", "The remaining notes are on the crystal's structure and ground state.", "Nd is calculated as trivalent, with its 4f electrons held in the core, so their moment and levels are left out. Its PAW file is pslibrary's, regenerated with an added f projector that was set by agreement with VASP."], "values": {"surface_energy_J_per_m2": 1.05, "work_function_eV": 3.65, "tensile_surface_stress_averaged_over_directions_N_per_m": 1.8, "outer_atoms_move_out_from_slab_middle_A": {"Li": 0.24}}, "structure": {"cell": {"a": 4.412, "b": 18.525, "c": 6.825}, "sites": [["Li", "8f", 0, 0.1887, 0.0605], ["Nd", "4c", 0, 0.3416, 0.25], ["Nd", "4c", 0, 0.5525, 0.25], ["Si", "4c", 0, 0.7197, 0.25], ["Si", "8f", 0, 0.0574, 0.5759]], "relaxed_in": "r²SCAN", "starting_structure": "a calculated one from the Materials Project", "slab": {"atoms": 28, "thickness_A": 13.6, "surface_cell": {"a": 4.41, "b": 9.52, "gamma": 103.4}}}, "ground_state": {"method": "r²SCAN", "program": "our DFT code", "energy_above_hull_meV_per_atom": 0, "magnetic_order_without_4f_moments": "none"}, "run_times": {"this_property": ["The learned potential PET-OMat, first guess at the structure, which DFT may not use (14 atoms): 7 s on 4 vCPUs (Intel Xeon).", "The learned potential PET-OMat, screening and relaxations of candidate slabs, 4 runs (at most 112 atoms): from 70 s (1 face) to 6.0 min (14 faces) on 16 vCPUs (AMD EPYC), summing to 10 min.", "Our DFT code, r²SCAN relaxation in a fixed cell, 4 runs (cell with vacuum): from 29 s (28 atoms, 54 k-points, 5 steps) to 49 s (56 atoms, 30 k-points, 5 steps) on 16 vCPUs, summing to 2.5 min.", "Our DFT code, r²SCAN single point, 8 runs: from 14 s (14 atoms, 720 k-points) to 72 s (56 atoms, 56 k-points, cell with vacuum) on 16 vCPUs (AMD EPYC), summing to 5.0 min.", "Together these used 4.7 vCPU-hours.", "These runs were for 4 cuts of its faces together."]}}